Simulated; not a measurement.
{"property": "capture of carriers at a defect's level", "host": "germanium", "formula": "Ge", "space_group": "Fd-3m", "defect": "B on a site of Ge next to a vacancy of Ge", "symbol": "B_Ge–v_Ge", "level": "(-1/-2)", "series": ["Capture at the levels of B_Ge–v_Ge in germanium", "Capture at the (-1/-2) level of B_Ge in germanium, alone and with a neighbouring defect", "Capture at the (-1/-2) level of v_Ge in germanium, alone and with a neighbouring defect"], "method": "Every value is calculated by DFT, and not measured, in our plane-wave PAW DFT code. Each is under its method's name: the screened hybrid HSE06; DD-r²SCAN, which is r²SCAN with a share of 1/ε∞ = 0.065 of unscreened exact exchange; the middle-range hybrid HISS; or plain r²SCAN, whose gap is too narrow. The cell has 216 sites, on the measured lattice (at 298 K, doi:10.1107/S0021889875010965), with a shifted 2×2×2 k-mesh and smooth cutoffs centred on 360 eV (HSE06 and HISS) and 390 eV (DD-r²SCAN and r²SCAN). The defect's runs and the band edges take large frozen cores for Ge. Each charge's start came from a search of many sites, shapes and spins in r²SCAN and HSE06, on an earlier build. HSE06 relaxed those starts. To find two states that a downhill path joins, one charge's structure is then given the other charge and relaxed. Each method relaxed both states at those spins, and followed each along the line through the minima, with closed shells kept unpolarised. Lower electronic states were searched for at both minima's structures, and not at the other points. The points take a looser SCF tolerance than the default, which moved a test's energy by under 0.2 meV. Where the carrier leaves its orbital on the defect, the difference of the two curves is extended as a straight line. Levels have Kumagai and Oba's correction (Phys. Rev. B 89, 195205), and count from that method's own band edges. Cross-sections follow Alkauskas, Yan and Van de Walle (Phys. Rev. B 90, 075202), on each method's anharmonic curves. All take HSE06's electron–phonon coupling with the bands within 26 meV of the edge, uncorrected for the cell's charge, and a point charge's Sommerfeld factor at HSE06's harmonic mean mass. That analysis is by our own code. There is no spin–orbit coupling, dispersion term, vibrational entropy or narrowing of the gap by vibrations.", "lab_check": {"result": "This kind missed most of the marks that were set before it was compared with measurements. Only its levels passed. The figures are HSE06's, mostly for Si, Ge and GaN, and no gate oxide or silicon nitride was checked.", "levels": "Passed in HSE06 and DD-r²SCAN, and missed in the other two. 55 of 57 were found, and missed by 0.13 eV on average (10% of the gap), and by up to 0.67. DD-r²SCAN's missed by 0.13, HISS's by 0.18 and r²SCAN's by 0.28. Differences within a host missed by 0.14 eV, which is 90% of their mean size, though those over 0.2 eV had the right sign in 93% of pairs. The only three in oxides (Ga₂O₃ and ZnO) were all about 0.4 eV too shallow (34 to 71% of their depth). HSE06's gaps of GaN and AlN are 8% too narrow, and the other hybrids' 5 to 16% too wide. Oxides' gaps may be further off.", "relaxation_energies": "Missed. 20 were too large by 0.17 eV on average (53% of the measured mean), as an offset and not a factor, and the other hybrids' were larger still. In GaN about 0.07 eV of that comes from how the measured ones are defined. Changes within a host were good to 28%, and those over 0.1 eV had the right sign in 96% of pairs. Ten phonon energies were 37% too low, largely as they leave out the ions beyond the cell.", "light": "Missed. All 16 energies were too low, by 0.45 eV on average (17%; DD-r²SCAN's missed by 12% and HISS's by 11%) and by up to 1.3 in ZnO, though changes over 0.2 eV within a host all had the right sign. Ten widths in GaN were within 11% on average, but their order was unreliable.", "cross_sections": "Missed badly. 30 of 44 got a value. The 16 that release under three times their relaxation energy were off by a median factor of 10, and by up to 10⁵. The other 14 were off by a median factor of about 6,000, and by up to 10¹⁰ or more, nearly all too low, as were all 7 at attractive centres.", "barriers": "Missed. The cross-sections' own had a value for only 11, which missed by 0.02 eV on average, or as much as their size. Of the 16 classical barriers on the curves, 8 were under 0.1 eV, and the rest were 0.12 to 2.3 eV. So a high barrier or a small cross-section here doesn't show that the real capture is slow."}, "known_error": "A random sample, of 69 levels of 25 defects, was repeated in HSE06 in a cell about twice as large, at one k-point. In gaps over 2 eV the levels moved by 0.3% of the gap on average, the relaxation energies by 1.5% of their mean and the barriers by 5% of theirs. In narrower gaps those were 1.3%, 7% and 27%, the last mostly in a few cases. Cross-sections typically moved under twofold, but at worst by over 10⁵ (in Ge). By the later, fuller set of those repeats, about one in nine distances between the minima, and one in seven Huang–Rhys factors, moved by 10% or more. Searching 26 crossings in all coordinates changed their barriers by about 20% of their mean, and lowered 5 by over 0.1 eV. In a small cell, VASP's HSE06 repeated 172 sums of the two relaxation energies to 0.3% of their mean in the wider gaps, and to 0.5% in the narrower. In one more it ended in another electronic state, and was 55% higher. A barrier that rests on an extended curve is rough. Searching 61 defects again, with three times the random moves, found a lower state at 7 of their 183 stable charges (4%).", "definitions": "Q is the mass-weighted distance along the straight line from the higher charge's minimum (x = 0) to the lower's (x = 1). A charge's relaxation energy is its energy at the other's structure above its own minimum. Its phonon energy is from the cell's curvature along Q about that minimum, and its Huang–Rhys factor counts the phonons in its relaxation. A barrier on the curves is the least classical energy at which the two states meet, with the carrier at its band's edge. Tunnelling or a crossing off the line can make a real activation energy far lower, and a repulsive centre's field adds to it. Marcus's is (released − λ)²/4λ, for the mean relaxation energy λ, where the two are within twofold. A capture is inverted if it releases more than the final charge's relaxation energy. Light's energies are vertical ones, between the level and that band's edge. They're given where they lie in the gap and both charges keep the carrier on the defect, and don't show that it glows. A width is at half height, for a Gaussian. It takes one vibration along the line for all those in the cell, and so is narrower than they would give wherever soft and stiff ones both take part. A cross-section is for direct capture by many phonons alone, into one final structure, and is the coefficient over √(3kT/m), with the density-of-states mass. It leaves out capture through excited or hydrogen-like states, other vibrations, Auger capture and light, so a real one can be far larger. The carrier is taken to be in its band, though many oxides trap holes by themselves. A host's atom between the sites, with an empty site beside it, has sometimes just swung aside by about 1 Å, with its bonds whole. A small v is a vacancy.", "notes_with_values_in_HSE06_unless_they_name_another_method": ["Some of these results are doubtful; see the notes after them."], "band_gap_eV": {"HSE06": 0.79, "DD-r²SCAN": 0.7, "HISS": 1.06, "r²SCAN": 0.45}, "level_above_valence_band_eV": {"HSE06": 0.42, "DD-r²SCAN": 0.37, "HISS": 0.55}, "distance_between_the_minima_u½Å": {"HSE06": 2.75, "DD-r²SCAN": 1.72, "HISS": 2.94}, "longest_move_of_an_atom_Å": {"HSE06": 0.13, "DD-r²SCAN": 0.08, "HISS": 0.14}, "states": [{"charge": -1, "net_spin_μB": 0, "structure_in_HSE06": "One B lies 0.55 Å from a 4-fold site of Ge, with 3 Ge at 2.08 Å. A 4-fold site of Ge is empty, 3.00 Å from the B.", "relaxation_energy_eV": {"HSE06": 0.06, "DD-r²SCAN": 0.03, "HISS": 0.09}, "phonon_energy_meV": {"HSE06": 9, "DD-r²SCAN": 10, "HISS": 10}, "Huang_Rhys_factor": {"HSE06": 6.5, "DD-r²SCAN": 3.1, "HISS": 9.3}}, {"charge": -2, "net_spin_μB": 1, "structure_in_HSE06": "One B lies 0.54 Å from a 4-fold site of Ge, with 3 Ge at 2.08 to 2.09 Å. A 4-fold site of Ge is empty, 2.99 Å from the B.", "relaxation_energy_eV": {"HSE06": 0.09, "DD-r²SCAN": 0.04, "HISS": 0.12}, "phonon_energy_meV": {"HSE06": 9, "DD-r²SCAN": 11, "HISS": 11}, "Huang_Rhys_factor": {"HSE06": 10.0, "DD-r²SCAN": 4.1, "HISS": 11.0}}], "electron_capture": {"reaction": "B_Ge–v_Ge(-1) + e⁻ → B_Ge–v_Ge(-2)", "centre": "repulsive", "energy_released_eV": {"HSE06": 0.37, "DD-r²SCAN": 0.34, "HISS": 0.51}, "barrier_rests_on_an_extended_curve_in": "HSE06, DD-r²SCAN and HISS", "barrier_on_the_curves_eV": {"HSE06": 0.21, "DD-r²SCAN": "0.3 to 0.4, by where the extension begins", "HISS": 0.29}, "Marcus's_barrier_eV": {"HSE06": 0.3, "DD-r²SCAN": 0.63, "HISS": 0.38}, "emitted_light_eV": {"HSE06": 0.28, "DD-r²SCAN": 0.3, "HISS": 0.39}, "its_width_at_0_K_eV": {"HSE06": 0.08, "DD-r²SCAN": 0.06, "HISS": 0.09}, "absorbed_light_that_frees_the_carrier_eV": {"HSE06": 0.43, "DD-r²SCAN": 0.37, "HISS": 0.61}, "doubts_on_the_cross_section": "In HSE06 the capture releases over three times its relaxation energy, where one vibration gives far too little, and other routes usually take over.", "direct_multiphonon_cross_section_at_300_K_cm²": {"HSE06": 1.3e-18, "HISS": 7.7e-20}, "its_range_among_the_hybrids_in_decades": 1.2, "in_HSE06": {"coupling_eV_per_u½Å": 0.0056, "coupling_taken_at": "B_Ge–v_Ge(-2)", "Sommerfeld_factor_at_300_K": 0.17, "coefficient_at_300_K_cm³_per_s": 3.2e-11, "cross_section_cm²": {"150 K": 5.1e-21, "450 K": 1.2e-17}, "its_activation_energy_near_300_K_eV": 0.17}}, "hole_capture": {"reaction": "B_Ge–v_Ge(-2) + h⁺ → B_Ge–v_Ge(-1)", "centre": "attractive", "energy_released_eV": {"HSE06": 0.42, "DD-r²SCAN": 0.37, "HISS": 0.55}, "barrier_on_the_curves_eV": {"HSE06": "not found, as the level stops moving", "DD-r²SCAN": "not found, as the level stops moving", "HISS": "not found, as the level stops moving"}, "Marcus's_barrier_eV": {"HSE06": 0.4, "DD-r²SCAN": 0.74, "HISS": 0.45}, "emitted_light_eV": {"HSE06": 0.36, "DD-r²SCAN": 0.34, "HISS": 0.46}, "its_width_at_0_K_eV": {"HSE06": 0.04, "DD-r²SCAN": 0.04, "HISS": 0.06}, "absorbed_light_that_frees_the_carrier_eV": {"HSE06": 0.51, "DD-r²SCAN": 0.41, "HISS": 0.67}, "no_cross_section": "The curves give none."}, "agreement_between_methods": {"the_level_lies": {"in the gap's upper half": "HSE06, DD-r²SCAN and HISS"}, "the_electron's_capture_is": {"inverted": "HSE06, DD-r²SCAN and HISS"}, "the_hole's_capture_is": {"inverted": "HSE06, DD-r²SCAN and HISS"}, "range_of_λ_among_the_hybrids_as_percent_of_its_mean": 98}, "atoms_in_HSE06": {"orbital_that_takes_the_carrier": "By Löwdin's projections at x = 0.5 and one k-point, which can make like atoms differ, it has 20% on Ge1 (mostly p), 8% on Ge2 (mostly p) and 5% on Ge7 (mostly p), and 26% on the half of the atoms that is furthest from the defect.", "bonds_and_near_distances_that_change_most_Å_from_-1_to_-2": ["Ge1–Ge2 3.010 → 3.131", "Ge1–Ge3 3.376 → 3.285", "Ge2–Ge3 3.377 → 3.286", "Ge1–Ge8 2.586 → 2.538", "Ge2–Ge7 2.586 → 2.538", "Ge8–Ge10 2.527 → 2.489", "Ge9–Ge7 2.527 → 2.489", "Ge9–Ge12 2.492 → 2.470", "Ge10–Ge11 2.492 → 2.470"], "shortest_distances_between_a_vacancy's_neighbours_Å": ["Ge–Ge 3.01 → 3.13 (4.00 in the perfect crystal)", "Ge–Ge 3.38 → 3.28 (4.00 in the perfect crystal)", "Ge–Ge 3.38 → 3.29 (4.00 in the perfect crystal)", "Ge–B 4.14 → 4.10 (4.00 in the perfect crystal)", "Ge–B 4.23 → 4.16 (4.00 in the perfect crystal)", "Ge–B 4.23 → 4.16 (4.00 in the perfect crystal)"], "columns": "atom | place at x = 0, in Å from the defect's middle | move to x = 1, in Å | moments at x = 0 and 1, in μB", "nearest_atoms": ["B1 | -0.86 0.87 0.86 | 0.01 -0.01 -0.01 | 0.00 0.00", "Ge1 | -0.19 -2.23 -1.94 | -0.04 0.11 -0.04 | 0.00 0.16", "Ge2 | 1.94 -2.23 0.19 | 0.04 0.11 0.04 | 0.00 0.16", "Ge3 | 2.03 0.31 -2.04 | -0.02 -0.03 0.02 | 0.00 0.03", "Ge4 | -1.83 1.86 -0.69 | 0.00 -0.02 -0.01 | 0.00 0.00", "Ge5 | 0.69 1.86 1.83 | 0.01 -0.02 0.00 | 0.00 0.00", "Ge6 | -1.83 -0.70 1.83 | 0.01 -0.01 -0.01 | 0.00 0.00", "Ge7 | 3.50 -0.89 1.76 | 0.06 -0.03 0.06 | 0.00 0.06", "Ge8 | -1.76 -0.89 -3.50 | -0.06 -0.03 -0.06 | 0.00 0.06", "Ge9 | 4.99 -2.26 3.26 | 0.04 0.00 0.04 | 0.00 0.03", "Ge10 | -3.26 -2.26 -5.00 | -0.04 0.00 -0.04 | 0.00 0.03", "Ge11 | -4.73 -0.88 -6.46 | -0.03 0.00 -0.03 | 0.00 0.02", "Ge12 | 6.46 -0.88 4.73 | 0.03 0.00 0.03 | 0.00 0.02"]}, "curves_in_HSE06": {"columns": "x | Q in u½Å | the cell's energy in eV above its own minimum, of B_Ge–v_Ge(-1) | of B_Ge–v_Ge(-2). Brackets mark a point that the curve leaves out, as one charge's electrons are changing their state there or before it, and a dash one that wasn't obtained.", "points": ["-5.09 | -13.96 | 2.616 | –", "-3.82 | -10.48 | 1.410 | –", "-2.60 | -7.13 | 0.620 | (1.014)", "-1.44 | -3.94 | 0.177 | (0.532)", "0.00 | 0.00 | 0.000 | 0.089", "0.25 | 0.69 | 0.004 | 0.050", "0.50 | 1.37 | 0.017 | 0.022", "0.75 | 2.06 | 0.035 | 0.005", "1.00 | 2.75 | 0.059 | 0.000", "2.28 | 6.27 | 0.217 | 0.078", "4.65 | 12.75 | (1.081) | 0.894", "5.38 | 14.77 | – | 1.407", "6.65 | 18.25 | – | 2.596"]}, "host_crystal": {"primitive_cell_Å": ["0.0000 2.8289 -2.8289", "-2.8285 -2.8288 0.0000", "0.0000 2.8289 2.8289"], "supercell_matrix": [[3, 6, 3], [3, 0, 3], [3, 0, -3]], "nearest_image_Å": 17, "means_over_directions_in_HSE06": {"optical_permittivity": 15.36, "static_permittivity": 15.4}, "masses_of_one_band_and_valley_in_HSE06": {"electron": {"density_of_states": 0.21, "harmonic_mean": 0.12}, "hole": {"density_of_states": 0.39, "harmonic_mean": 0.077}}}, "notes_on_the_results": {"notes_with_values_in_HSE06_unless_they_name_another_method": ["In the search for starts B_Ge–v_Ge(-1) had another spin within 0.1 eV, so its spin is undecided.", "In the search for starts this pair at -1 and -2 lay above its separated parts at every Fermi level, so there it isn't bound, and would last only while they can't move.", "In HSE06, DD-r²SCAN and HISS the level stops moving along the line before it reaches the valence band. An excited state, which an extended curve may follow, or other motions could still take it there, so this doesn't show that holes are captured slowly.", "In HSE06 and DD-r²SCAN part of the carrier's orbital lies far from the defect's middle, so its values may depend on the cell's size.", "In r²SCAN a carrier spread over the cell on relaxing, so there are no values."]}, "run_times": ["HSE06 relaxation and search for lower electronic states in our DFT code, 3 runs (215 atoms): 42 to 49 s each on one H100.", "HSE06 in our DFT code: both charges' relaxations, the points of both curves, and the searches for lower electronic states (215 atoms): 338 s on one H100.", "HSE06 relaxation of the perfect supercell, and band edges in the primitive cell, in our DFT code (216 atoms): 15 s on one H100.", "HSE06 electron–phonon couplings with the band edges in our DFT code (215 atoms): 259 s on one H100.", "DD-r²SCAN in our DFT code: both charges' relaxations, the points of both curves, and the searches for lower electronic states (215 atoms): 597 s on one H100.", "DD-r²SCAN relaxation of the perfect supercell, and band edges in the primitive cell, in our DFT code (216 atoms): 21 s on one H200.", "HISS in our DFT code: both charges' relaxations, the points of both curves, and the searches for lower electronic states (215 atoms): 493 s on one H100.", "HISS relaxation of the perfect supercell, and band edges in the primitive cell, in our DFT code (216 atoms): 36 s on one H200.", "r²SCAN in our DFT code: both charges' relaxations, the points of both curves, and the searches for lower electronic states (215 atoms): 4,155 s on 32 vCPUs (AMD EPYC 9755).", "r²SCAN relaxation of the perfect supercell, and band edges in the primitive cell, in our DFT code (216 atoms): 46 s on 32 vCPUs (AMD EPYC)."]}